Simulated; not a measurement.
{"formula": "Mg2Ir5GaB2", "space_group": "P4/mbm", "property": "optical response and colour of a metal", "method": {"name": "r²SCAN", "program": "dft", "known_error": "In our tests on 21 metals, its reflectance near 633 nm missed the measured one by 4 percentage points in the median, but by 19 to 28 in copper, TiN and AuAl₂, and in an earlier test by 38 in VN."}, "notes": ["The spectrum is that of independent particles, without local fields or spin–orbit coupling. The free electrons' damping isn't calculated, but taken as 0.1 eV. The transitions between bands are smeared by 0.1 eV, and their lifetimes, which would smooth peaks and dips, are left out.", "A reflectance is a flat surface's at normal incidence, and the colour is that of its mirror reflection in daylight. They and ε are means over polarisations. The film is free-standing and has that mean ε, and the sunlight is AM1.5G. The sphere is far smaller than the wavelength, and a value for a range is a mean over photon energy. The dip is the lowest clear local minimum from 390 to 750 nm, and its place is only rough.", "The lowest plasmon is taken as the first energy at which ε₁ rises through zero with an ε₂ under 2, or under 5 if that zero is sharp. The strongest peak of energy loss can lie far higher. Over 8 eV ε₁ often grazes zero, so the plasmon can be many eV wide, and another zero could have counted. Its energy hasn't been tested against measurement."], "values": {"unscreened_plasma_energy_of_free_electrons_eV": 4.66, "least_unscreened_plasma_energy_over_polarisations_eV": 3.98, "polarisation_of_plasmon_and_onset": "along c", "lowest_plasmon_eV": 21.84, "interband_onset_eV": null, "reflectance_percent": {"450 nm": 46, "550 nm": 43, "633 nm": 45, "650 nm": 45}, "permittivity_at_633_nm": {"ε1": 4.4, "ε2": 15}, "dip_in_reflectance": {"wavelength_nm": 740, "reflectance_percent": 42}, "interband_ε2": {"0.5 eV": 36, "0.75 eV": 37, "1 eV": 23, "1.25 eV": 14, "1.5 eV": 12, "2 eV": 15, "3 eV": 12, "5 eV": 9.8}, "colour_CIELAB": {"L*": 72, "a*": 2, "b*": -1, "C*": 2}, "sunlight_absorbed_by_an_opaque_piece_percent": 47, "daylight_through_a_10_nm_film_percent": 31, "width_of_hyperbolic_range_eV": 0.0, "absorption_of_a_small_sphere_in_water_um2_per_um3": {"400 to 700 nm": 15, "700 to 1350 nm": 8.6}, "mean_interband_ε2_from_800_to_2500_nm": 24}, "structure": {"cell": {"a": 9.399, "c": 2.926}, "sites": [["Mg", "4g", 0.1762, 0.6762, 0], ["Ir", "2c", 0, 0.5, 0.5], ["Ir", "8j", 0.0717, 0.2147, 0.5], ["Ga", "2a", 0, 0, 0], ["B", "4g", 0.3742, 0.8742, 0]], "relaxed_in": "r²SCAN", "starting_structure": "a calculated one from the Materials Project"}, "ground_state": {"method": "r²SCAN", "program": "dft", "energy_above_hull_meV_per_atom": 0, "magnetic_order": "none"}, "notes_on_the_results": {"notes": ["The DFT code found the electrons' ground state again for the spectrum, with its own PAW datasets, at the structure that an earlier build had relaxed. The spectrum's ε₁ includes, at each photon energy, the part from the empty bands above those that are summed, and from the atoms' cores where their datasets allow that.", "The free electrons' plasma energy is 4.66 eV (4.0 across c and 5.8 along c). The plasmon is given for light polarised along c, where the crystal conducts best. That polarisation's ε₁ first rises through zero at 1.54 eV, but with an ε₂ of 9.9 that is too damped to count as a plasmon. The lowest zero that is sharp, or has little loss, is the plasmon at 21.84 eV.", "Up to 8 eV, the mean ε₂ of the transitions between bands has a local peak of 15 at 2.0 eV. For light polarised along c, the ε₂ of the transitions between bands is already over 1 at 0.3 eV, the lowest energy that is looked at, so no onset is given. A clear window, in which it stays under 1 just above the plasmon, is looked for only where the plasmon lies under 5 eV.", "At 633 nm, depending on the polarisation, it reflects 47% across c and 42% along c, a contrast of 4 points by the unrounded values.", "Between 0.5 and 5 eV, a small sphere of it in water absorbs with its most prominent peak at 1.49 eV, where its cross-section for each volume is 13 μm² per μm³ and ε is −1.3 + 10i for the polarisation that absorbs most. By 5 eV that cross-section has risen further, to 49. The sphere's plasmon needs ε₁ near −3.5 and a small ε₂.", "From 5.15 eV to 5.88 eV, ε₁ is negative for one polarisation and positive for another, and that is the widest of several such stretches. But to count as hyperbolic it has to be larger in size than ε₂ in both, and no such range is 0.05 eV wide. Within that stretch it comes nearest at 5.29 eV, where ε is 0.67 + 7.8i across c and −0.91 + 11i along c.", "ε₁ only grazes zero at the plasmon of 21.84 eV, so a small change in ε₁ would remove that crossing. At energies just above the plasmon it stays under 0.05, and it turns negative again at 22.27 eV. Its widest positive stretch after that is from 22.90 eV to the spectrum's end, at 24.00 eV."]}, "run_times": {"this_property": ["r²SCAN single point with independent-particle optics (20 atoms, 256 k-points, 134 empty bands, k·p interpolation between the k-points): 2.3 min on 16 vCPUs (Intel Xeon)."]}}